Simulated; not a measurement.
{"formula": "Ni3Sn4", "space_group": "R-3m", "property": "surface energy and work function", "of": {"face": "(0 1 -1 2)", "termination": "Sn, with Sn at 1.22 Å beneath it as cut"}, "method": {"name": "r²SCAN on a slab", "program": "dft", "known_error": "In our r²SCAN tests, work functions were 0.2 eV too low on average and up to 0.7 (37 faces of 16 crystals), and five elements' mean surface energies within 21% of measurement; compounds' are untested."}, "notes": ["The slab has no spin, so any moment that Ni would take up at the face is left out.", "The surface stress is rough: in our test on one face of a metal, it went from 0.8 to 1.9 N/m with the mesh and the thickness.", "The cut isn't flat, but goes round some atoms.", "The cut breaks 26.9 Sn–Sn (2.99 to 3.37 Å) and 21.5 Ni–Sn (2.56 to 2.79 Å) bonds per nm², for the two new faces together.", "The slab is bare and stoichiometric. A learned potential (PET-OMat) chose its cut and starting positions, from which r²SCAN relaxed it. A reconstruction may have been missed, and no other thickness was tried.", "The values leave out spin–orbit coupling.", "The remaining notes are on the crystal's structure and ground state.", "r²SCAN puts grey tin, the reference for Sn, about 0.1 eV per atom too far below white tin, the metal (against the real difference in Mehl et al., arXiv:2010.07168). So a metal's formation energy can be about 0.1 eV too high for each Sn atom, as our fit to measured intermetallics also finds, with a wide scatter. That changes its energy above the hull only where elemental Sn is a competing phase."], "caution": "Some of these results are doubtful; see the notes after them.", "structure": {"cell": {"a": 4.1, "c": 26.272}, "sites": [["Ni", "3a", 0, 0, 0], ["Ni", "6c", 0, 0, 0.0951], ["Sn", "6c", 0, 0, 0.2014], ["Sn", "6c", 0, 0, 0.3789]], "relaxed_in": "r²SCAN", "starting_structure": "a calculated one from the Alexandria database", "slab": {"atoms": 28, "thickness_A": 13.7, "surface_cell": {"a": 4.1, "b": 9.07, "gamma": 90.0}}}, "values": {"surface_energy_J_per_m2": 1.15, "work_function_eV": 4.28, "tensile_surface_stress_averaged_over_directions_N_per_m": 0.6, "outer_atoms_move_out_from_slab_middle_A": {"Sn": -0.14}}, "ground_state": {"method": "r²SCAN", "program": "dft", "energy_above_hull_meV_per_atom": 12, "magnetic_order": "none"}, "notes_on_the_results": {"notes": ["Relaxing moves Sn atoms by up to 1.8 Å, so the values are of a face that has rearranged, and may no longer end as it was cut.", "The remaining notes are on the crystal's structure and ground state.", "Another structure of this formula, a measured one (COD 2106093) in space group C2/m, lies 5 meV per atom below the crystal."]}, "run_times": {"this_property": ["The learned potential PET-OMat, first guess at the structure, which DFT may not use (7 atoms): 9 s on 4 vCPUs (AMD EPYC).", "The learned potential PET-OMat, screening and relaxations of candidate slabs, 4 runs (at most 112 atoms): from 21 s (1 face) to 3.1 min (13 faces) on 16 vCPUs, summing to 4.8 min.", "r²SCAN relaxation in a fixed cell, 3 runs (cell with vacuum): from 11 s (14 atoms, 81 k-points, 4 steps) to 70 s (28 atoms, 36 k-points, 5 steps) on 16 vCPUs (AMD EPYC), summing to 2.1 min.", "r²SCAN single point, 4 runs: from 26 s (14 atoms, 196 k-points, cell with vacuum) to 84 s (7 atoms, 1,596 k-points) on 4 vCPUs (AMD EPYC), summing to 4.0 min.", "r²SCAN single point, 2 runs (28 atoms, 84 k-points, cell with vacuum): 71 to 72 s each on 16 vCPUs (AMD EPYC).", "Together these used 2.8 vCPU-hours.", "These runs were for 3 cuts of its faces together."]}}